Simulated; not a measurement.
{"formula": "GaPO4", "space_group": "P3_121", "property": "point defect", "of": {"defect": "interstitial O"}, "method": {"name": "r²SCAN supercell at one k-point, searched from several starting structures in PBEsol, corrected for its size, and set against HSE06's band edges", "program": "VASP 6.6.1, with our DFT code for the band edges and the permittivity, and pydefect 0.10.1 for the correction", "known_error": "This sort of defect wasn't checked systematically, but donors' levels deeper than 0.1 eV were 0.4 eV from measured ones on average, and anion vacancies' 0.6 eV; formation energies were 0.5 eV off for Schottky and Frenkel pairs, nearly all in halides, and a like calculation of neutral oxygen vacancies was 0.8 eV off."}, "notes": ["Charges from +2 to −2 were calculated, in a supercell of 72 atoms whose images lie 9.8 Å apart. There, at one mean-value k-point, away from Γ, VASP relaxed 16 defect structures with PBEsol, and then, with r²SCAN, the best at each charge that the defect held. A relaxation stops, often at its first step in the second functional, once it is predicted to gain under 4 meV more in the first or 8 meV in the second, and that gain is counted. One that runs out of steps may have up to 50 meV left. The size correction (after Kumagai and Oba) uses a static permittivity of 5.5 to 5.6 by axis.", "Each charge's spin was chosen at a k-point that splits degenerate levels, and in PBEsol unless another came close there, so a higher one may be the true one. Only its likeliest places were calculated, so a lower one may have been missed. Only the nearest neighbours are listed, so longer bonds may be left out.", "The remaining notes are on the crystal's structure and ground state.", "The gap in r²SCAN is typically 20 to 30% too narrow, by our tests."], "caution": "Some of these results are doubtful; see the notes after them.", "values": {"stable_charges": null, "transition_levels": null, "formation_energy_with_fermi_level_at_valence_band_top_eV": null, "formation_energy_with_fermi_level_in_mid_gap_eV": null}, "structure": {"cell": {"a": 4.904, "c": 11.082}, "sites": [["Ga", "3a", 0.4561, 0, "1/3"], ["P", "3b", 0.4559, 0, "5/6"], ["O", "6c", 0.0886, 0.6808, 0.2746], ["O", "6c", 0.1343, 0.7259, 0.7951]], "relaxed_in": "r²SCAN", "starting_structure": "a measured one from the Crystallography Open Database"}, "ground_state": {"method": "r²SCAN", "program": "our DFT code", "energy_above_hull_meV_per_atom": 0, "magnetic_order": "none"}, "notes_on_the_results": {"notes": ["The band edges are HSE06's, by our DFT code, 6.7 eV apart. Aligned by the mean electrostatic potential, HSE06's valence-band top lies 0.86 eV below r²SCAN's, and its conduction-band bottom 0.43 eV above r²SCAN's, whose gap is 5.39 eV with the supercell's settings. Unless it is said below, a deep level stays put while those edges move, so its depth changes by that edge's shift.", "The defect's levels aren't settled, since at a charge of −2 the whole cell rearranged. Started from the same rearrangement, the perfect supercell gains nothing that matters in PBEsol, so the rearrangement is the defect's own, and reaches too far for this cell.", "The study goes on without counting those runs of the defect, so none of the numbers below is settled. As the Fermi level rises through the gap, the defect's charge goes from +2 to +1, then 0, then −1, then −2. (+2/+1) lies 0.29 eV above the valence-band top and 6.39 eV below the conduction-band bottom. (+1/0) lies 1.64 eV above the valence-band top and 5.04 eV below the conduction-band bottom. (0/−1) lies 3.47 eV above the valence-band top and 3.22 eV below the conduction-band bottom. (−1/−2) lies 4.45 eV above the valence-band top and 2.24 eV below the conduction-band bottom.", "At a charge of −2, it has 2 Ga at 1.82 to 1.85 Å, and one O atom has moved 1.0 Å away from it. At a charge of −1, with one unpaired electron and 81% of the atoms' spin on one O, it has 2 Ga at 2.00 Å and 1 O at 2.34 Å. At a charge of 0, it has 1 O at 1.50 Å. At a charge of +1, with one unpaired electron and 93% of the atoms' spin on two O, it has 1 O at 1.36 Å, and one Ga atom has moved 1.0 Å away from it. At a charge of +2, it has 1 O at 1.35 Å, and one Ga atom has moved 1.2 Å away from it.", "Formation energy, not settled: 3.21 eV with the Fermi level in mid-gap (1.28 eV at the valence-band top and −2.24 eV at the conduction-band bottom), under the conditions of growth that favour the defect most, with a chemical potential, counted from the element at 0 K, of −1.10 eV for O, in equilibrium with O₂ gas at 1000 K and 1 bar. Under the conditions that favour it least, it costs 2.11 eV more. Where the energy is below zero, the defect would form until it had moved the Fermi level.", "At a charge of −1 the defect can capture a hole from the valence-band top, which frees 3.47 eV. Its luminescence isn't settled, since its levels aren't, so these numbers are only for information. The atoms then move, by 10.3 amu^½ Å in mass-weighted distance, and give 2.99 eV to phonons, so the emission peaks at 0.48 eV. Of that relaxation, 0.31 eV is the correction for the cell's size, mostly for the ions' polarisation beyond it. The motion and its forces are only those within the cell. By the forces that set off that motion, the phonons' mean energy is 20 meV, and so the Huang–Rhys factor is 150. That makes the band 0.57 eV wide at half its height in the cold, and 0.95 eV at 300 K. The two states' parabolas cross 0.02 eV up, which is the classical barrier to capture without light. Any error in HSE06's gap passes into these energies.", "At a charge of −2 at least one starting structure didn't settle, or rearranged the whole cell, and is left out. That near the valence-band top, and at so high a charge, (+2/+1) may not lie in the gap at all, given the error of the correction for the cell's size.", "These further numbers aren't settled. Another state at a charge of −2 isn't counted, since the whole cell rearranged. If it is counted, then by r²SCAN's own states, at +2, +1, 0, −1 and −2, (−1/−2) lies 2.65 eV below the conduction-band bottom."]}, "run_times": {"this_property": ["Our DFT code, r²SCAN single point (18 atoms, 50 k-points): 16 s on 4 vCPUs (Intel Xeon).", "Our DFT code, HSE06 single point with band energies (18 atoms, 36 k-points, bands at 1 k-point): 44 s on 16 vCPUs (AMD EPYC).", "Our DFT code, r²SCAN single point with band energies (18 atoms, 108 k-points, bands at 4 k-points): 16 s on 4 vCPUs (AMD EPYC).", "Our DFT code, r²SCAN DFPT Γ-point phonons, permittivity and Born charges with their ground state (18 atoms, 50 k-points, further k-points of its own for the field's response): 2.3 min on 4 vCPUs (Intel Xeon Platinum 8259CL).", "pydefect, finite-size charge corrections, 17 runs: 2 to 3 s each on 4 vCPUs, summing to 35 s.", "Its runs, timed or not, include those on the perfect crystal, and any on an element, but not those behind its hull of competing phases."]}}